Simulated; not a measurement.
{"formula": "Ag3MnF7", "space_group": "Cm", "property": "lattice thermal conductivity", "of": {"temperature_K": 300}, "method": {"name": "the phonons' Boltzmann equation with three-phonon, four-phonon and isotope scattering but none by spins, and wave-like tunnelling between branches, on forces from r²SCAN+U", "program": "The DFT code, phono3py 4.13 and FourPhonon 1.3, with our own scripts for the force constants", "known_error": "In our tests near 300 K, some in PBEsol, crystals that were too anharmonic for this method or had imaginary modes came out at 0.3 to 4 times the measured value."}, "notes": ["The crystal is taken as perfectly ordered, and any mixing of its elements on one kind of site, as in a solid solution, would usually lower the conductivity, and greatly if their masses differ widely.", "The forces are those of the antiferromagnetic state that was calculated, at 0 K. Heat that the spins carry is left out, and so is their scattering of phonons. That scattering would lower the lattice's part, above all where the spins are disordered. In our test at 300 K, MnF₂, MnO and MnTe, and NiO and Fe₂O₃ with a U, came out at 0.7 to 1.4 times their measured conductivities, but Cr₂O₃ at 3.4 times.", "An element's sites are numbered in the order in which the structure lists them.", "Wavevectors q are in the reciprocal axes of the conventional cell.", "The remaining notes are on the crystal's structure and ground state.", "In our tests on five chlorides and bromides, the gap in r²SCAN with a U was up to 1.5 eV too narrow. We have tested no fluoride, whose gap may be several eV too narrow.", "r²SCAN+U can choose the wrong magnetic order, or give one to a crystal that really has none."], "caution": "Some of these results are doubtful; see the notes after them.", "values": {"conductivity_W_per_m_K": null}, "structure": {"cell": {"a": 8.145, "b": 7.432, "c": 6.076, "beta": 124.07}, "sites": [["Ag", "2a", 0, 0, 0], ["Ag", "4b", 0.0146, 0.2606, 0.5366], ["Mn", "2a", 0.5088, 0, 0.0379], ["F", "2a", 0.3348, 0, 0.1922], ["F", "2a", 0.6451, 0, 0.8061], ["F", "2a", 0.9819, 0, 0.3815], ["F", "4b", 0.1594, 0.3186, 0.2767], ["F", "4b", 0.3575, 0.1841, 0.7971]], "relaxed_in": "r²SCAN+U (U = 1.7 eV on Mn)", "starting_structure": "a calculated one from the Alexandria database"}, "ground_state": {"method": "r²SCAN+U", "program": "dft", "energy_above_hull_meV_per_atom": 55, "magnetic_order": "antiferromagnetic"}, "notes_on_the_results": {"notes": ["The conductivity isn't settled, since at 300 K the calculated widths of its phonons are on average 14.3% of their frequencies, and we trust this perturbation theory only up to 8%. The fitted force constants give no imaginary phonon.", "The solution itself came to 0.69 W/(m K), as a mean over directions. That and the figures below may be far off, and count as no values. In our tests, crystals that were too anharmonic mostly came out at 0.4 to 0.9 times their measured conductivities, but CuI at 4 times. The force constants were fitted to the forces in 70 randomly displaced supercells, without the long-range forces of Born charges, for which the crystal's gap in r²SCAN+U is too narrow.", "By direction, the solution came to 0.65 W/(m K) along a, 0.84 along b and 0.53 along c, and its principal values are 0.53, 0.71 and 0.84. The lowest lies 1° from c.", "The heat capacity is 2.68 MJ/(m³ K). In displacements as large as classical thermal motion's, the cubic forces are 26% of the harmonic ones. The strongest bonds set that figure, which says little of a loosely held atom. Over all the modes, most of which carry little heat, the phonons' widths are on average 14.3% of their frequencies. Four-phonon collisions make 29% of the scattering of those that carry the heat.", "Half of the heat is carried by phonons below 35 cm⁻¹, and nine tenths below 238, in a spectrum that reaches 560 and whose widest gap runs from 412 to 474. Half is carried by free paths of over 2.0 nm, in modes that hold 1.3% of the heat capacity. Half is carried by phonons that are faster than 1.4 km/s, and half by those that live longer than 1.5 ps. These medians follow whichever modes still carry the heat, so more scattering can raise them.", "By frequency, in steps of 50 cm⁻¹ from zero, the shares of the heat are 61, 17, 6, 4, 2, 3, 1 and 2%, with 3% above 400. By branch, counted from the lowest at each wavevector, the first 6 carry 23, 24, 16, 4, 5 and 3%, and the other 27 together 26%.", "These are the 8 modes with the largest shares of the heat on this mesh of 882 wavevectors, each with its number of equivalent wavevectors, its frequency, speed and lifetime, and their joint share: branch 1 at q = (0, 0, 1/9), ×2, 12 cm⁻¹, 1.6 km/s, 24 ps, 2.4%; branch 3 at q = (1/7, 0, −1/9), ×2, 23 cm⁻¹, 3.3 km/s, 5.0 ps, 2.1%; branch 2 at q = (1/7, 0, −1/9), ×2, 12 cm⁻¹, 1.7 km/s, 18 ps, 2.1%; branch 1 at q = (1/7, 0, 0), ×2, 9 cm⁻¹, 1.3 km/s, 29 ps, 2.0%; branch 2 at q = (1/7, 1/7, −1/9), ×4, 17 cm⁻¹, 1.9 km/s, 8.2 ps, 2.0%; branch 2 at q = (0, 1/7, 0), ×2, 12 cm⁻¹, 1.8 km/s, 14 ps, 1.9%; branch 3 at q = (0, 1/7, 0), ×2, 25 cm⁻¹, 3.7 km/s, 3.3 ps, 1.8%; branch 3 at q = (1/7, 0, 0), ×2, 29 cm⁻¹, 4.0 km/s, 2.5 ps, 1.6%. The modes nearest Γ also stand for the longer waves that the mesh misses, so their shares, and those of the lowest frequencies, depend on the mesh. The four-phonon rates are sampled at random, so the lifetime and share of a mode that is scattered mostly that way can be far off.", "It would be 19% higher without four-phonon scattering, the same with one isotope of each element, and the same by relaxation times, which treat every collision as resisting the flow. Tunnelling between modes gives 59% of it, or 0.41 W/(m K), which is left out of the shares of the heat above. Our own correction for the longest sound waves, which phono3py's mesh samples poorly, gives 5% of the conductivity. In grains of 100 nm, whose walls scatter every phonon, it is 0.67 W/(m K), or 97% as much. That includes 0.41 W/(m K) of tunnelling, which was calculated again with the walls' scattering added to the modes' widths. Of the heat in those grains, tunnelling aside, half is carried below 37 cm⁻¹ and nine tenths below 256, and the lowest three branches carry 60%. With tunnelling, the conductivity within such a grain is 0.63 W/(m K) along a, 0.82 along b and 0.51 along c. Tunnelling isn't calculated again for the mean values without four-phonon scattering and with one isotope of each element, but is held at 0.41 W/(m K).", "By the fitted force constants, the lowest optical mode at Γ is 49 cm⁻¹, moving the atoms mostly along b, with 86% of its kinetic energy on Ag (56% on Ag1 and 29% on Ag2) and 14% on F; and the lowest mode of the waves that double the cell, at q = (0, 0, 1/2), is 27 cm⁻¹, with 54% of its kinetic energy on F (28% on F4 and 13% on F1) and 41% on Ag (40% on Ag2). Under 40 cm⁻¹ the fit can be off by tens of cm⁻¹, and can hide a weak instability. A mode can be low because its atoms are heavy, so these shares needn't show which atom is held most loosely.", "At 300 K its phonons are strongly damped. Heat then also shifts their frequencies, which is left out, and can change the value by a third or more.", "A separate calculation of its harmonic spectrum, by frozen waves, found no imaginary mode at its own wavevectors.", "The remaining notes are on the crystal's structure and ground state.", "Another structure of this formula, one from Alexandria in space group Cm too but with its atoms arranged differently, lies 32 meV per atom below the crystal."]}, "run_times": {"this_property": ["Drawing of randomly displaced supercells: 2 s on 4 vCPUs (AMD EPYC).", "r²SCAN+U single point, 74 runs (spin-polarised): from 67 s (66 atoms, 18 k-points) to 9.9 min (110 atoms, 48 k-points) on 16 vCPUs (AMD EPYC), summing to 3.6 h.", "phono3py and FourPhonon, phonon Boltzmann transport with three-phonon scattering and randomly sampled four-phonon processes, after a fit of force constants to given forces (11 atoms, 882 three-phonon q-points): 6.8 min on 16 vCPUs (Intel Xeon).", "Together these used 59 vCPU-hours."]}}